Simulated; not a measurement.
{"formula": "MgInVO4", "space_group": "P4_1", "property": "refractive index and optical absorption", "method": {"name": "r²SCAN+U by independent particles, moved to HSE06's gap, without excitons, local fields, phonons or spin–orbit coupling", "program": "dft", "known_error": "We have no test on magnets, and in our tests on 54 other crystals with direct gaps over 1.2 eV, it missed the refractive index measured below the gap by 3% on average."}, "notes": ["In a magnet one shift for all transitions is crude, and those within an ion's own shell, which colour many such crystals, are missing.", "Spin–orbit coupling, which is left out, may change the gap and this spectrum.", "The onsets share the error of HSE06's gap. In our tests on seven magnetic oxides of Ti or V, HSE06's gap was 0.9 to 2.2 eV wider than the measured one.", "Coordinates of k are in the reciprocal axes of the conventional cell.", "The remaining notes are on the crystal's structure and ground state.", "In our tests on oxides, the gap in r²SCAN with a U missed measured ones by 0.5 eV on average, and was about as often too wide as too narrow.", "r²SCAN+U can choose the wrong magnetic order, or give one to a crystal that really has none.", "With a U, an order of the d orbitals can distort a crystal far more than it really does."], "caution": "The crystal's structure or ground state is in some doubt; see the notes after the results.", "structure": {"cell": {"a": 6.179, "c": 8.61}, "sites": [["Mg", "4a", 0.2487, 0.2499, 0], ["In", "4a", 0.0009, 0.7399, 0.1243], ["V", "4a", 0.2633, 0.5005, 0.376], ["O", "4a", 0.0239, 0.2597, 0.3744], ["O", "4a", 0.0282, 0.7338, 0.3764], ["O", "4a", 0.2571, 0.495, 0.609], ["O", "4a", 0.269, 0.5091, 0.1405]], "relaxed_in": "r²SCAN+U (U = 1 eV on V)", "starting_structure": "a calculated one from the Open Quantum Materials Database"}, "values": {"refractive_index_at_long_wavelengths": 1.93, "electronic_permittivity": 3.72, "refractive_index_at_589_nm": 1.98, "refractive_index_at_589_nm_by_polarisation": {"across c": 1.96, "along c": 2.03}, "birefringence_at_long_wavelengths": 0.046, "birefringence_at_589_nm": 0.063, "abbe_number": 18, "onset_of_direct_absorption_at_1_per_μm_eV": 3.07, "onset_above_band_gap_eV": 0.11, "onset_of_direct_absorption_at_10_per_μm_eV": 3.14, "direct_absorption_at_589_nm_per_μm": 0, "efficiency_of_an_ideal_solar_cell_0.5_μm_thick_by_direct_absorption_percent": 3.1}, "ground_state": {"method": "r²SCAN+U", "program": "dft", "energy_above_hull_meV_per_atom": 47, "magnetic_order": "ferromagnetic", "kind_of_order_is_decided_in_this_method": false}, "notes_on_the_results": {"notes": ["Every transition is moved up by 1.44 eV, which makes the least direct gap 3.07 eV, as in HSE06. The band gap in HSE06 is 2.95 eV, and without phonons nothing is absorbed between the two.", "The transition across r²SCAN+U's least direct gap, at a point near k = (0.5, 0.5, 0.28), is weak: its Kane energy 2|p|²/m is 0.07 eV, as a mean over polarisations (0.02 across c and 0.18 along c). That is summed over the 2 transitions within about 0.03 eV of the lowest. No transition at that point up to 3.0 eV higher has a mean Kane energy of 1 eV. But absorption is strong just above that gap, so the transition across the least direct gap doesn't describe the edge.", "Up to 10 eV, the mean ε₂, smoothed by 0.1 eV, has peaks of 1.4 at 3.2 eV and 5.1 at 9.0 eV.", "Sunlight (AM1.5G) offers 2.1 mA/cm² above the band gap of 2.95 eV, of which a film 500 nm thick on a mirror, with no reflection at its front, absorbs 1.3 by direct transitions. With only the radiative loss of a perfect absorber with that gap, a film's efficiency would be 3.1%.", "The remaining notes are on the crystal's structure and ground state.", "The crystal's structure is within 0.1 Å of space group P4_122.", "The crystal's relaxation began in space group P4_122 with 28 atoms in the primitive cell, and didn't keep that symmetry.", "The magnetic order is undecided, since the lowest states are too close to rank with confidence.", "The gap depends on the order: in r²SCAN+U and on the same k-points, another state, with opposed spins and no net moment, has a gap that is 0.11 eV wider."]}, "run_times": {"this_property": ["HSE06 single point with band energies (28 atoms, 32 k-points, bands at 3 k-points, spin-polarised): 4.3 min on 16 vCPUs (Intel Xeon).", "r²SCAN+U single point with independent-particle optics (28 atoms, 108 k-points, 219 bands, k·p interpolation between the k-points, spin-polarised): 2.1 min on 16 vCPUs (Intel Xeon).", "r²SCAN+U single point with independent-particle optics (28 atoms, 108 k-points, 1 k-point for the optics, 59 empty bands, spin-polarised): 1.7 min on 16 vCPUs (Intel Xeon).", "Together these used 2.1 vCPU-hours."]}}